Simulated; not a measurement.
{"formula": "Rb2GeW3O12", "space_group": "C2", "property": "relaxed structure and formation energy", "method": {"name": "r²SCAN", "program": "dft", "known_error": "On oxides and halides in our tests, it missed measured formation enthalpies by 0.07 eV per atom and volumes by 1% on average. Its competing phases and elements may have used any of our builds. Put on one zero, their energies agreed within 0.13 meV per atom in nine of ten, but about one magnetic run in fifty ended in another state."}, "notes": ["A learned potential took the relaxation's first steps, and DFT finished it. No distortion of lower symmetry was looked for, except any that an order of spins or orbitals brings, so the crystal may be unstable against one.", "The values with spin–orbit coupling rest on a further run, with no atom moved. All the others leave it out.", "The hull is built from a list of measured and predicted phases of these elements, in the same method. Most of those were relaxed by a learned potential and then loosely by DFT, which in a few left the potential's cell as it was.", "In our tests the cohesive energies of 22 transition metals missed by 0.4 eV per atom on average, and a compound carries its elements' errors in proportion.", "A label such as W1 counts that element's sites, in the structure's order.", "The formation energy is relative to bcc Rb, diamond Ge, bcc W and O₂ molecules.", "Our list of phases has no other structure of this formula, so none was compared.", "In a wide-gap oxide of Ti, V, Nb, Ta, Mo or W, the gap in r²SCAN is typically 0 to 15% below the measured edge of absorption, by our tests."], "structure": {"cell": {"a": 11.992, "b": 7.367, "c": 7.048, "beta": 122.67}, "sites": [["Rb", "4c", 0.1341, 0, 0.3711], ["Ge", "2a", 0, 0.4458, 0], ["W", "2b", 0, 0.4874, 0.5], ["W", "4c", 0.2495, 0.2326, 0.9799], ["O", "4c", 0.0592, 0.4483, 0.3071], ["O", "4c", 0.1233, 0.6282, 0.0576], ["O", "4c", 0.1245, 0.2655, 0.0576], ["O", "4c", 0.1291, 0.6466, 0.6844], ["O", "4c", 0.1326, 0.2752, 0.6815], ["O", "4c", 0.1807, 0.9572, 0.9433]], "relaxed_in": "r²SCAN", "before_relaxation": {"source": "a guess, made by putting other elements into another crystal's structure, and relaxing or resizing it with learned potentials", "space_group": "C2", "cell": {"a": 11.973, "b": 7.354, "c": 7.035, "beta": 122.04}, "sites": [["Rb", "4c", 0.1341, 0, 0.3651], ["Ge", "2a", 0, 0.4483, 0], ["W", "2b", 0, 0.4973, 0.5], ["W", "4c", 0.2475, 0.2361, 0.9742], ["O", "4c", 0.0588, 0.4524, 0.3066], ["O", "4c", 0.1228, 0.6325, 0.0578], ["O", "4c", 0.1242, 0.268, 0.0574], ["O", "4c", 0.1285, 0.6538, 0.6824], ["O", "4c", 0.1328, 0.2778, 0.6796], ["O", "4c", 0.1823, 0.9608, 0.9461]]}}, "values": {"formation_energy_eV_per_atom": -2.291, "energy_above_hull_meV_per_atom": 0, "cohesive_energy_eV_per_atom": 5.81, "band_gap_eV": 3.23, "gap_is_direct": false, "least_direct_gap_eV": 3.28, "density_g_per_cm3": 6.25, "volume_Å3_per_atom": 14.56, "magnetic_order": "none", "formation_energy_with_spin_orbit_eV_per_atom": -2.282, "band_gap_with_spin_orbit_eV": 3.19, "least_direct_gap_with_spin_orbit_eV": 3.25, "dimensions_of_bonding": 3, "is_polar": true, "nearest_neighbours_Å": {"W–O": 1.8, "Ge–O": 1.87, "Rb–O": 2.91}, "neighbours": {"Rb": "13 O at 2.91 to 3.63 Å [2 more O at 3.77 to 3.87 Å]", "Ge": "6 O (4 at 1.87 and 2 at 1.88 Å) [GeO₆ octahedron]", "W1 and W2": "6 O (4 at 1.80 to 1.87 and 2 at 2.10 to 2.15 Å) [WO₆ octahedron, uneven bonds, angles 81 to 99°]", "O1": "1 W at 1.87 Å, 1 Ge at 1.88 Å (W–O–Ge 142°) and 2 Rb at 3.13 and 3.39 Å", "O2": "1 W at 1.85 Å, 1 Ge at 1.87 Å (W–O–Ge 152°) and 1 Rb at 3.48 Å", "O3": "1 W at 1.87 Å, 1 Ge at 1.87 Å (W–O–Ge 134°) and 1 Rb at 2.91 Å", "O4 and O6": "2 W (1 at 1.80 to 1.81 and 1 at 2.10 to 2.15 Å) (138 to 144° apart) and 2 Rb at 3.20 to 3.44 Å", "O5": "2 W at 1.82 and 2.10 Å (134° apart) and 2 Rb at 2.99 and 3.44 Å"}, "shortest_distances_of_other_pairs_Å": {"Ge–W": 3.45, "W–W": 3.6, "Rb–Ge": 3.96, "Rb–W": 3.96}, "lowest_mixture_of_other_formulas": [{"formula": "Rb2W4O13", "space_group": "P1", "share_of_atoms": 0.528, "formation_energy_eV_per_atom": -2.375, "structure_is_by_analogy": true}, {"formula": "Rb2W2O7", "space_group": "P2_1/c", "share_of_atoms": 0.306, "formation_energy_eV_per_atom": -2.39, "structure_is_from": "the Materials Project"}, {"formula": "GeO2", "space_group": "P4_2/mnm", "share_of_atoms": 0.167, "formation_energy_eV_per_atom": -1.818, "structure_is_from": "the Materials Project"}], "energy_above_that_mixture_meV_per_atom": -5}, "notes_on_the_results": {"notes": ["Through its 6 O, Ge shares corners with 6 W. Through its 6 O, each W shares corners with 2 Ge and 4 W (W–O–W 134 to 144°). That count leaves out Rb.", "The relaxed crystal is itself among the listed phases, one built by analogy with a form of Rb₂MnW₃O₁₂.", "No moments survive from a start with parallel spins.", "The band gap is indirect, from the zone-boundary point k = (1, 0, −0.5) to the zone-boundary point k = (1, 0, 0). The least direct gap lies at the zone-boundary point k = (1, 0, 0). Here k is in the reciprocal axes of the conventional cell."]}, "run_times": {"relaxation_and_ground_state": ["The learned potential PET-MAD, first guess at the structure, which DFT may not use (18 atoms): 20 s on 4 vCPUs (AMD EPYC).", "r²SCAN single point, 2 runs (18 atoms): 13 s (24 k-points) and 29 s (36 k-points, spin-polarised) on 4 vCPUs (AMD EPYC).", "r²SCAN single point (18 atoms, 150 k-points): 16 s on 16 vCPUs (Intel Xeon).", "r²SCAN relaxation (18 atoms, 36 k-points, 7 steps): 11 s on 16 vCPUs (AMD EPYC).", "r²SCAN single point with band energies (18 atoms, 48 k-points, bands at 78 k-points): 12 s on 16 vCPUs (Intel Xeon).", "r²SCAN single point with band energies (18 atoms, 48 k-points, bands at 21 k-points): 25 s on 4 vCPUs (AMD EPYC).", "r²SCAN+SOC single point with band energies (18 atoms, 24 k-points, bands at 9 k-points): 11 s on 16 vCPUs (AMD EPYC).", "Together these used 19 vCPU-minutes."]}}